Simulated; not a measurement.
{"formula": "Pt2Ga", "space_group": "Pnma", "property": "optical response and colour of a metal", "method": {"name": "r²SCAN", "program": "dft", "known_error": "In our tests on 21 metals, its reflectance near 633 nm missed the measured one by 4 percentage points in the median, but by 19 to 28 in copper, TiN and AuAl₂, and in an earlier test by 38 in VN."}, "notes": ["The spectrum is that of independent particles, without local fields or spin–orbit coupling. The free electrons' damping isn't calculated, but taken as 0.1 eV. The transitions between bands are smeared by 0.1 eV, and their lifetimes, which would smooth peaks and dips, are left out.", "A reflectance is a flat surface's at normal incidence, and the colour is that of its mirror reflection in daylight. They and ε are means over polarisations. The film is free-standing and has that mean ε, and the sunlight is AM1.5G. The sphere is far smaller than the wavelength, and a value for a range is a mean over photon energy.", "The lowest plasmon is taken as the first energy at which ε₁ rises through zero with an ε₂ under 2, or under 5 if that zero is sharp. The strongest peak of energy loss can lie far higher. Over 8 eV ε₁ often grazes zero, so the plasmon can be many eV wide, and another zero could have counted. Its energy hasn't been tested against measurement."], "values": {"unscreened_plasma_energy_of_free_electrons_eV": 4.09, "least_unscreened_plasma_energy_over_polarisations_eV": 3.11, "polarisation_of_plasmon_and_onset": "along c", "lowest_plasmon_eV": 21.07, "interband_onset_eV": null, "reflectance_percent": {"450 nm": 51, "550 nm": 58, "633 nm": 62, "650 nm": 62}, "permittivity_at_633_nm": {"ε1": -5.6, "ε2": 24}, "interband_ε2": {"0.5 eV": 50, "0.75 eV": 43, "1 eV": 39, "1.25 eV": 33, "1.5 eV": 37, "2 eV": 23, "3 eV": 13, "5 eV": 7.6}, "plasmonic_quality_−ε1/ε2_at_633_nm": 0.23, "colour_CIELAB": {"L*": 81, "a*": 1, "b*": 6, "C*": 7}, "sunlight_absorbed_by_an_opaque_piece_percent": 40, "daylight_through_a_10_nm_film_percent": 23, "width_of_hyperbolic_range_eV": 0.0, "absorption_of_a_small_sphere_in_water_um2_per_um3": {"400 to 700 nm": 16, "700 to 1350 nm": 3.8}, "mean_interband_ε2_from_800_to_2500_nm": 39}, "structure": {"cell": {"a": 5.524, "b": 4.076, "c": 7.936}, "sites": [["Pt", "4c", 0.0432, 0.25, 0.2056], ["Pt", "4c", 0.1577, 0.25, 0.5701], ["Ga", "4c", 0.1981, 0.25, 0.8951]], "relaxed_in": "r²SCAN", "starting_structure": "a calculated one from the Alexandria database"}, "ground_state": {"method": "r²SCAN", "program": "dft", "energy_above_hull_meV_per_atom": 0, "magnetic_order": "none"}, "notes_on_the_results": {"notes": ["The free electrons' plasma energy is 4.09 eV (3.1 along a, 4.2 along b and 4.7 along c). The plasmon is given for light polarised along c, where the crystal conducts best. That polarisation's ε₁ first rises through zero at 3.57 eV, but with an ε₂ of 7.9 that is too damped to count as a plasmon. The lowest zero that is sharp, or has little loss, is the plasmon at 21.07 eV.", "For light polarised along c, the ε₂ of the transitions between bands is already over 1 at 0.3 eV, the lowest energy that is looked at, so no onset is given. A clear window, in which it stays under 1 just above the plasmon, is looked for only where the plasmon lies under 5 eV.", "At 633 nm, depending on the polarisation, it reflects 59% along a, 59% along b and 67% along c, a contrast of 8 points.", "The absorption of a small sphere of it in water has no strong, clear peak between 0.5 and 5 eV, but rises to 51 μm² per μm³ by 5 eV. The sphere's plasmon needs ε₁ near −3.5 and a small ε₂.", "From 0.45 eV to 1.81 eV, ε₁ is negative for one polarisation and positive for another, and that is the widest of several such stretches. But to count as hyperbolic it has to be larger in size than ε₂ in both, and no such range is 0.05 eV wide. Within that stretch it comes nearest at 1.08 eV, where ε is 7.6 + 34i along a, 12 + 29i along b and −14 + 49i along c."]}, "run_times": {"this_property": ["r²SCAN single point with independent-particle optics (12 atoms, 320 k-points, 160-point k-mesh for the optics, 195 bands, k·p interpolation between the k-points): 4.7 min on 4 vCPUs (Intel Xeon)."]}}